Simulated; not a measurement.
{"formula": "Sc3PdCu8", "space_group": "P3m1", "property": "orbital make-up of the electronic states", "method": {"name": "r²SCAN, with Löwdin's projections of the states", "program": "our DFT code", "known_error": "In our tests on 61 crystals, our DFT code and VASP agreed within 0.05 eV on a centre and 1 point on a share nine times in ten, but another choice of orbitals often changes a share by 10 to 60% of itself, and typically moves a centre by 0.1 eV, or by 0.3 for an early metal's d and 0.7 for a metal's p."}, "notes": ["Our DFT code projects the states on free atoms' orbitals, made orthogonal by Löwdin's method, and our own script averages over energy, so counts and shares are approximate.", "A shell's centre is the mean energy of the middle 80% of its filled states, over all its element's atoms, and its marks are the means around their 10% and 90% points. Its count includes its share of the bonds, so a formally empty shell has one too.", "Energies are from the Fermi level, and states are counted down to −12 eV, or −17 for Sc 3d. A shell may have gaps between its marks, so its centre is a mean and needn't be a level. Weight in a distant band can pull a mark far out, and the centre too.", "Densities of states are of both spins, and are converged to about 5%, except beside narrow peaks and in dips. Those at the Fermi level are averaged over about 0.1 eV, so beside a steep edge they take in its tail.", "The rest of the states lies in shells that aren't named, such as most elements' outer s, or in no orbital, as between the atoms. Most metals' empty p shells aren't projected on, so their neighbours' counts and shares take in part of that weight.", "The d shell of Sc is wide enough to take in part of the neighbours' states, so its weight in the filled states and at the Fermi level can be too high."], "structure": {"cell": {"a": 4.915, "c": 8.09}, "sites": [["Sc", "1a", 0, 0, 0], ["Sc", "1a", 0, 0, 0.3955], ["Sc", "1b", "1/3", "2/3", 0.5582], ["Pd", "1b", "1/3", "2/3", 0.9095], ["Cu", "1c", "2/3", "1/3", 0.456], ["Cu", "1c", "2/3", "1/3", 0.962], ["Cu", "3d", 0.4968, 0.5032, 0.2105], ["Cu", "3d", 0.8336, 0.1664, 0.7121]], "relaxed_in": "r²SCAN", "starting_structure": "a calculated one from the Alexandria database"}, "values": {"filled_shells": {"Sc 3d": {"electrons_per_atom": 1.9, "centre_eV": -2.24, "lower_mark_eV": -5.0, "upper_mark_eV": -0.2}, "Pd 4d": {"electrons_per_atom": 9.4, "centre_eV": -3.0, "lower_mark_eV": -4.7, "upper_mark_eV": -1.8}, "Cu 3d": {"electrons_per_atom": 9.7, "centre_eV": -3.31, "lower_mark_eV": -4.5, "upper_mark_eV": -2.1}}, "states_at_the_fermi_level_per_eV_per_atom": 0.62, "mean_states_per_eV_per_atom_in_ranges_from_the_fermi_level": {"−1.5 to 0 eV": 0.45, "−0.3 to 0 eV": 0.53, "0 to 0.3 eV": 0.64, "0 to 1.5 eV": 0.62}, "shares_at_the_fermi_level_percent": {"Sc 3d": 45, "Cu 3d": 14, "Pd 4d": 2, "the rest": 39}, "states_at_the_fermi_level_per_eV_per_atom_of_its_element": {"Sc 3d": 1.12, "Pd 4d": 0.13, "Cu 3d": 0.13}}, "ground_state": {"method": "r²SCAN", "program": "our DFT code", "energy_above_hull_meV_per_atom": 22, "magnetic_order": "none"}, "notes_on_the_results": {"notes": ["Within 1.5 eV of the Fermi level the density of states, per eV and atom and averaged over about 0.1 eV, is highest (0.86) at +0.90 eV. It stays above half of that from −0.58 to +1.33 eV. Within 1.5 eV of the Fermi level it is lowest (0.19) at the upper end of that range."]}, "run_times": {"this_property": ["Our DFT code, r²SCAN single point with density of states (12 atoms, 320 k-points, 2,048-point k-mesh for the density of states): 45 s on 16 vCPUs (AMD EPYC)."]}}